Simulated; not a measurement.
{"formula": "CaZn4Ge2", "space_group": "P2/m", "property": "optical response and colour of a metal", "method": {"name": "r²SCAN", "program": "dft", "known_error": "In our tests on 21 metals, its reflectance near 633 nm missed the measured one by 4 percentage points in the median, but by 19 to 28 in copper, TiN and AuAl₂, and in an earlier test by 38 in VN."}, "notes": ["The spectrum is that of independent particles, without local fields or spin–orbit coupling. The free electrons' damping isn't calculated, but taken as 0.1 eV. The transitions between bands are smeared by 0.1 eV, and their lifetimes, which would smooth peaks and dips, are left out.", "A reflectance is a flat surface's at normal incidence, and the colour is that of its mirror reflection in daylight. They and ε are means over polarisations. The film is free-standing and has that mean ε, and the sunlight is AM1.5G. The sphere is far smaller than the wavelength, and a value for a range is a mean over photon energy.", "The lowest plasmon is taken as the first energy at which ε₁ rises through zero with an ε₂ under 2, or under 5 if that zero is sharp. The strongest peak of energy loss can lie far higher. Over 8 eV ε₁ often grazes zero, so the plasmon can be many eV wide, and another zero could have counted. Its energy hasn't been tested against measurement."], "structure": {"cell": {"a": 4.093, "b": 4.073, "c": 7.706, "beta": 105.23}, "sites": [["Ca", "1a", 0, 0, 0], ["Zn", "2m", 0.3067, 0, 0.6136], ["Zn", "2n", 0.1857, 0.5, 0.3737], ["Ge", "2n", 0.4138, 0.5, 0.827]], "relaxed_in": "r²SCAN", "starting_structure": "a calculated one from the Alexandria database"}, "values": {"unscreened_plasma_energy_of_free_electrons_eV": 5.65, "least_unscreened_plasma_energy_over_polarisations_eV": 5.49, "polarisation_of_plasmon_and_onset": "none, as they are those of the mean ε", "lowest_plasmon_eV": 13.74, "interband_onset_eV": null, "reflectance_percent": {"450 nm": 62, "550 nm": 59, "633 nm": 54, "650 nm": 53}, "permittivity_at_633_nm": {"ε1": 6.4, "ε2": 26}, "interband_ε2": {"0.5 eV": 31, "0.75 eV": 17, "1 eV": 17, "1.25 eV": 24, "1.5 eV": 25, "2 eV": 26, "3 eV": 24, "5 eV": 5.8}, "colour_CIELAB": {"L*": 81, "a*": -1, "b*": -4, "C*": 4}, "sunlight_absorbed_by_an_opaque_piece_percent": 40, "daylight_through_a_10_nm_film_percent": 15, "width_of_hyperbolic_range_eV": 0.0, "absorption_of_a_small_sphere_in_water_um2_per_um3": {"400 to 700 nm": 7.9, "700 to 1350 nm": 6.4}, "mean_interband_ε2_from_800_to_2500_nm": 22}, "ground_state": {"method": "r²SCAN", "program": "dft", "energy_above_hull_meV_per_atom": 58, "magnetic_order": "none"}, "notes_on_the_results": {"notes": ["The free electrons' plasma energy is 5.65 eV (5.9 nearly perpendicular to the ab plane, 5.6 at 3° from a and 5.5 along b). The mean ε₁ first rises through zero at 1.08 eV, but with an ε₂ of 21 that is too damped to count as a plasmon. The lowest zero that is sharp, or has little loss, is the plasmon at 13.74 eV.", "Up to 8 eV, the mean ε₂ of the transitions between bands has a local peak of 29 at 2.2 eV. It is already over 1 at 0.3 eV, the lowest energy that is looked at, so no onset is given. A clear window, in which it stays under 1 just above the plasmon, is looked for only where the plasmon lies under 5 eV.", "At 633 nm, by axis, ε is −11 + 45i perpendicular to the ab plane, 12 + 16i along a and 18 + 18i along b. Depending on the polarisation, the reflectance runs from 45 to 70%, a contrast of 25 points.", "Between 0.5 and 5 eV, a small sphere of it in water absorbs with its most prominent peak at 1.17 eV, where its cross-section for each volume is 8.8 μm² per μm³ and ε is −2.4 + 8.9i for the polarisation that absorbs most. By 5 eV that cross-section has risen further, to 59. The sphere's plasmon needs ε₁ near −3.5 and a small ε₂.", "From 1.56 eV to 2.89 eV, ε₁ is negative for one polarisation and positive for another, and that is the widest of several such stretches. But to count as hyperbolic it has to be larger in size than ε₂ in both, and no such range is 0.05 eV wide. Within that stretch it comes nearest at 2.37 eV, where ε is −20 + 32i perpendicular to the ab plane and 13 + 21i along a.", "The remaining notes are on the crystal's structure and ground state.", "The crystal's structure is within 0.1 Å of space group Cmmm."]}, "run_times": {"this_property": ["r²SCAN single point with independent-particle optics (7 atoms, 528 k-points, 264-point k-mesh for the optics, 86 bands, k·p interpolation between the k-points): 68 s on 4 vCPUs (AMD EPYC)."]}}